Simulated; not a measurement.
{"formula": "NiS", "space_group": "R3m", "property": "magnetic moments under pressure", "method": {"name": "r²SCAN, from cells of slightly less and more volume with the shape and atoms relaxed, at 0 K", "program": "dft", "known_error": "In our tests of r²SCAN on three strongly magnetic metals, the net moment's fall with pressure was within 12% of the measured one in two of them, but three times too small in YFe₂, and in 29 crystals whose d ln m/d ln V was 1 or more, another meta-GGA found no magnetic order in half, and typically differed by a factor of two in the rest."}, "notes": ["The remaining notes are on the crystal's structure and ground state.", "A real form can lie above another if it is made at high pressure or temperature. DFT can also misrank two forms, as r²SCAN puts rutile above anatase, and hcp Co above bcc.", "Without a U, r²SCAN can turn an insulating sulfide or selenide with moments into a metal, as r²SCAN did GaV₄S₈ in our tests, though most such metals had no gap in HSE06 either."], "caution": "Some of these results are doubtful; see the notes after them.", "structure": {"cell": {"a": 9.562, "c": 3.153}, "sites": [["Ni", "9b", 0.0874, 0.9126, 0], ["S", "9b", 0.2213, 0.7787, 0.1419]], "relaxed_in": "r²SCAN", "starting_structure": "a measured one from the Crystallography Open Database"}, "values": {"log_moment_slope_with_log_volume": null, "hydrostatic_bulk_modulus_GPa": 73.7}, "measured": ["The measured bulk modulus is 111 GPa, at room temperature, by x-ray diffraction under pressure, on a single crystal (Sowa et al., Physics and Chemistry of Minerals, 2004).", "A bulk modulus that is fitted to volumes under pressure depends on how fast the fit lets it rise with pressure, and can be off by several per cent. At room temperature it also tends to lie below its value at 0 K."], "ground_state": {"method": "r²SCAN", "program": "dft", "energy_above_hull_meV_per_atom": 32, "magnetic_order": "antiferromagnetic"}, "notes_on_the_results": {"notes": ["With 2% less and more volume (steps of 0.02 in ln V), and the shape and atoms relaxed, in the same magnetic order, the pressure changes by +1.15 and −1.80 GPa, which is a bulk modulus of 73.7 GPa. Each 1% of volume changes a by 0.33% and c by 0.33%.", "The integral of the spin density's size, which is 0.35 μB per atom, changes by −32.01% when squeezed and by +12.16% when stretched. Those make no single slope, as where the spin state changes. The squeezed side alone gives a d ln m/d ln V of 16.01 and the stretched side 6.08, and neither counts as a result.", "The remaining notes are on the crystal's structure and ground state.", "The crystal lies 32 meV per atom above another structure of this formula, a measured one (COD 9009240) in space group P6_3/mmc.", "DFT often gives a metal weak moments that the real one lacks, so this one's may not be real."]}, "run_times": {"this_property": ["r²SCAN relaxation in a fixed cell, 9 runs (12 atoms, 9×9×9 k-mesh, spin-polarised): from 18 s (1 step) to 86 s (3 steps) on 16 vCPUs, summing to 5.5 min."]}}